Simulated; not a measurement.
{"series": "XPS shifts: pairs of H in oxygen vacancies in amorphous In–Ga–Zn oxide (In:Ga:Zn = 2:1:2)", "what_changes": "the site", "about": "These values are gathered from the members' own records, and the series may have further members that aren't given here. A pair of members is compared in the methods that have both. The methods disagree on it if two put it in opposite orders, each by more than any stated margin, and it's otherwise too close to tell if one is within that margin. Signs are counted likewise. A percentage is null where the mean size is within the margin. Agreement between methods doesn't show that they're right.", "quantities": [{"quantity": "the change from the perfect film in the mean initial-state shift of the O within 4 Å of the defect at charge 0, in eV", "methods_and_checks": ["Plane-wave PAW DFT in VASP 6.6.1, with the potentials In_d, Ga_d_GW, Zn, O and H, at 450 eV, in a periodic amorphous cell of about 72 metal atoms, made self-consistent at the one k-point (¼, ¼, ¼). Each run begins with a rough one in PBEsol, which in a charged cell gives a BRMIX warning, as it starts from neutral atoms. Every run is a single point at a structure that r²SCAN relaxed in our DFT code, in a cell that a learned potential had quenched. A defect's structure is a minimum from a search about one site. It needn't be the lowest there, nor its charge the stable one. The cell has one defect for about 100 O, and a uniform background cancels any charge. Its O are matched to the perfect film's by the least movement, which also names any vacant site, and a distance from the defect is from the nearest of that site and its H. r²SCAN and LAK are meta-GGAs, and HSE06 is a screened hybrid. A shift is a core electron's binding energy, as XPS sees it, less its element's mean in the perfect cell. An initial-state shift has no hole, and is that of the depth of r²SCAN's 1s level, for the metals too. A shift with the hole comes from the cost in total energy of taking an electron from one atom's O 1s, In 3d, Ga 2p or Zn 2p shell and out of the cell, while the valence electrons relax, without spin, and the atoms and the other core electrons are held. That cost less the 1s level's depth is set against its mean over eight O, or two atoms of that metal, drawn at random from the perfect cell, and the difference is added to the initial-state shift. A defect's cell is aligned with the perfect one on the levels of the half of the atoms that lie furthest from the defect. The atoms described are any hydroxyl's O, the nearest metal to any H on metal and, where electrons are trapped, the nearby metal or pair of metals whose spheres gain most s electrons in r²SCAN. Beside an H, those must also match the metals that hold the electrons in our DFT code. If that leaves no O or no metal, the most changed one is added, which is that within 4 Å whose 1s level the defect moves most, up or down. In, Ga and Zn count as bonded to O within 2.65, 2.35 and 2.5 Å, and to H within 2.45, 2.2 and 2.25, and H to O within 1.3. An initial-state shift can have the wrong sign beside a defect: in our first 450 or so defects, r²SCAN's hole added 0.4 to 1.0 eV at a hydroxyl, and took 0.3 to 1.0 eV from a metal with trapped electrons, 0.2 ± 0.1 from a hydride's metal and 0.1 ± 0.2 from an O beside a vacancy. Beside a charged defect that was alone, with no free carriers, the shifts would be roughly 0.2 eV higher for each positive charge and lower for each negative one, which can be 100% of them, and that isn't added. The few drawn atoms leave the zero of the shifts with a hole unsure by about 0.04 eV, or 8% of a shift of 0.5 eV. In five defects' cells, a cutoff of 600 eV or four k-points moved r²SCAN's shifts by at most 0.01 eV, or 2% of their mean size. Between gases, such shifts were within about 5% of those of PySCF with all electrons, though each metal had only two or three gases. No larger cell was tried, and no second code has repeated a film. Against hydroxyls' measured O 1s shifts in eight crystalline hydroxides and oxyhydroxides, r²SCAN's were 14% (0.16 eV) off on average, mostly too small, which passes our bar of 25%. LAK's and HSE06's were 12% off. In amorphous InGaZnO₄, ZnGa₂O₄ and ZnAl₂O₄, seven separations of O 1s from a metal's line, less the same in that metal's own oxide, were 92% (0.23 eV) off in r²SCAN, which misses that bar, though the sources themselves scatter by 0.1 to 0.3 eV. The shifts of metal–metal bonds in GaSe and InSe had the right sign and were 33% too small, but are too few for a test. No shift at a vacancy or a hydride was checked."], "members": [{"member": "cell 1, site 81", "note": "Its form leaves a lasting rearrangement of the film.", "r²SCAN": 0.03}, {"member": "cell 2, site 93", "note": "Its form leaves a lasting rearrangement of the film.", "r²SCAN": 0.14}, {"member": "cell 3, site 116", "r²SCAN": 0.1}, {"member": "cell 4, site 117", "r²SCAN": -0.06}, {"member": "cell 5, site 157", "r²SCAN": -0.03}, {"member": "cell 6, site 87", "r²SCAN": -0.06}, {"member": "cell 7, site 105", "note": "Its form leaves a lasting rearrangement of the film.", "r²SCAN": 0.03}]}, {"quantity": "the change from the perfect film in the number of the cell's O with an initial-state shift of over +0.8 eV at charge 0", "methods_and_checks": ["Plane-wave PAW DFT in VASP 6.6.1, with the potentials In_d, Ga_d_GW, Zn, O and H, at 450 eV, in a periodic amorphous cell of about 72 metal atoms, made self-consistent at the one k-point (¼, ¼, ¼). Each run begins with a rough one in PBEsol, which in a charged cell gives a BRMIX warning, as it starts from neutral atoms. Every run is a single point at a structure that r²SCAN relaxed in our DFT code, in a cell that a learned potential had quenched. A defect's structure is a minimum from a search about one site. It needn't be the lowest there, nor its charge the stable one. The cell has one defect for about 100 O, and a uniform background cancels any charge. Its O are matched to the perfect film's by the least movement, which also names any vacant site, and a distance from the defect is from the nearest of that site and its H. r²SCAN and LAK are meta-GGAs, and HSE06 is a screened hybrid. A shift is a core electron's binding energy, as XPS sees it, less its element's mean in the perfect cell. An initial-state shift has no hole, and is that of the depth of r²SCAN's 1s level, for the metals too. A shift with the hole comes from the cost in total energy of taking an electron from one atom's O 1s, In 3d, Ga 2p or Zn 2p shell and out of the cell, while the valence electrons relax, without spin, and the atoms and the other core electrons are held. That cost less the 1s level's depth is set against its mean over eight O, or two atoms of that metal, drawn at random from the perfect cell, and the difference is added to the initial-state shift. A defect's cell is aligned with the perfect one on the levels of the half of the atoms that lie furthest from the defect. The atoms described are any hydroxyl's O, the nearest metal to any H on metal and, where electrons are trapped, the nearby metal or pair of metals whose spheres gain most s electrons in r²SCAN. Beside an H, those must also match the metals that hold the electrons in our DFT code. If that leaves no O or no metal, the most changed one is added, which is that within 4 Å whose 1s level the defect moves most, up or down. In, Ga and Zn count as bonded to O within 2.65, 2.35 and 2.5 Å, and to H within 2.45, 2.2 and 2.25, and H to O within 1.3. An initial-state shift can have the wrong sign beside a defect: in our first 450 or so defects, r²SCAN's hole added 0.4 to 1.0 eV at a hydroxyl, and took 0.3 to 1.0 eV from a metal with trapped electrons, 0.2 ± 0.1 from a hydride's metal and 0.1 ± 0.2 from an O beside a vacancy. Beside a charged defect that was alone, with no free carriers, the shifts would be roughly 0.2 eV higher for each positive charge and lower for each negative one, which can be 100% of them, and that isn't added. The few drawn atoms leave the zero of the shifts with a hole unsure by about 0.04 eV, or 8% of a shift of 0.5 eV. In five defects' cells, a cutoff of 600 eV or four k-points moved r²SCAN's shifts by at most 0.01 eV, or 2% of their mean size. Between gases, such shifts were within about 5% of those of PySCF with all electrons, though each metal had only two or three gases. No larger cell was tried, and no second code has repeated a film. Against hydroxyls' measured O 1s shifts in eight crystalline hydroxides and oxyhydroxides, r²SCAN's were 14% (0.16 eV) off on average, mostly too small, which passes our bar of 25%. LAK's and HSE06's were 12% off. In amorphous InGaZnO₄, ZnGa₂O₄ and ZnAl₂O₄, seven separations of O 1s from a metal's line, less the same in that metal's own oxide, were 92% (0.23 eV) off in r²SCAN, which misses that bar, though the sources themselves scatter by 0.1 to 0.3 eV. The shifts of metal–metal bonds in GaSe and InSe had the right sign and were 33% too small, but are too few for a test. No shift at a vacancy or a hydride was checked."], "members": [{"member": "cell 1, site 81", "note": "Its form leaves a lasting rearrangement of the film.", "r²SCAN": 0.0}, {"member": "cell 2, site 93", "note": "Its form leaves a lasting rearrangement of the film.", "r²SCAN": 2.0}, {"member": "cell 3, site 116", "r²SCAN": 1.0}, {"member": "cell 4, site 117", "r²SCAN": -1.0}, {"member": "cell 5, site 157", "r²SCAN": -2.0}, {"member": "cell 6, site 87", "r²SCAN": 0.0}, {"member": "cell 7, site 105", "note": "Its form leaves a lasting rearrangement of the film.", "r²SCAN": -1.0}]}, {"quantity": "the change from the perfect film in the mean initial-state shift of the O other than a hydroxyl's within 4 Å of the defect at charge +2, in eV", "methods_and_checks": ["Plane-wave PAW DFT in VASP 6.6.1, with the potentials In_d, Ga_d_GW, Zn, O and H, at 450 eV, in a periodic amorphous cell of about 72 metal atoms, made self-consistent at the one k-point (¼, ¼, ¼). Each run begins with a rough one in PBEsol, which in a charged cell gives a BRMIX warning, as it starts from neutral atoms. Every run is a single point at a structure that r²SCAN relaxed in our DFT code, in a cell that a learned potential had quenched. A defect's structure is a minimum from a search about one site. It needn't be the lowest there, nor its charge the stable one. The cell has one defect for about 100 O, and a uniform background cancels any charge. Its O are matched to the perfect film's by the least movement, which also names any vacant site, and a distance from the defect is from the nearest of that site and its H. r²SCAN and LAK are meta-GGAs, and HSE06 is a screened hybrid. A shift is a core electron's binding energy, as XPS sees it, less its element's mean in the perfect cell. An initial-state shift has no hole, and is that of the depth of r²SCAN's 1s level, for the metals too. A shift with the hole comes from the cost in total energy of taking an electron from one atom's O 1s, In 3d, Ga 2p or Zn 2p shell and out of the cell, while the valence electrons relax, without spin, and the atoms and the other core electrons are held. That cost less the 1s level's depth is set against its mean over eight O, or two atoms of that metal, drawn at random from the perfect cell, and the difference is added to the initial-state shift. A defect's cell is aligned with the perfect one on the levels of the half of the atoms that lie furthest from the defect. The atoms described are any hydroxyl's O, the nearest metal to any H on metal and, where electrons are trapped, the nearby metal or pair of metals whose spheres gain most s electrons in r²SCAN. Beside an H, those must also match the metals that hold the electrons in our DFT code. If that leaves no O or no metal, the most changed one is added, which is that within 4 Å whose 1s level the defect moves most, up or down. In, Ga and Zn count as bonded to O within 2.65, 2.35 and 2.5 Å, and to H within 2.45, 2.2 and 2.25, and H to O within 1.3. An initial-state shift can have the wrong sign beside a defect: in our first 450 or so defects, r²SCAN's hole added 0.4 to 1.0 eV at a hydroxyl, and took 0.3 to 1.0 eV from a metal with trapped electrons, 0.2 ± 0.1 from a hydride's metal and 0.1 ± 0.2 from an O beside a vacancy. Beside a charged defect that was alone, with no free carriers, the shifts would be roughly 0.2 eV higher for each positive charge and lower for each negative one, which can be 100% of them, and that isn't added. The few drawn atoms leave the zero of the shifts with a hole unsure by about 0.04 eV, or 8% of a shift of 0.5 eV. In five defects' cells, a cutoff of 600 eV or four k-points moved r²SCAN's shifts by at most 0.01 eV, or 2% of their mean size. Between gases, such shifts were within about 5% of those of PySCF with all electrons, though each metal had only two or three gases. No larger cell was tried, and no second code has repeated a film. Against hydroxyls' measured O 1s shifts in eight crystalline hydroxides and oxyhydroxides, r²SCAN's were 14% (0.16 eV) off on average, mostly too small, which passes our bar of 25%. LAK's and HSE06's were 12% off. In amorphous InGaZnO₄, ZnGa₂O₄ and ZnAl₂O₄, seven separations of O 1s from a metal's line, less the same in that metal's own oxide, were 92% (0.23 eV) off in r²SCAN, which misses that bar, though the sources themselves scatter by 0.1 to 0.3 eV. The shifts of metal–metal bonds in GaSe and InSe had the right sign and were 33% too small, but are too few for a test. No shift at a vacancy or a hydride was checked."], "members": [{"member": "cell 1, site 81", "r²SCAN": 0.17}, {"member": "cell 2, site 93", "r²SCAN": 0.16}, {"member": "cell 3, site 116", "r²SCAN": 0.21}, {"member": "cell 4, site 117", "note": "Its form relaxes to another structure in HSE06.", "r²SCAN": 0.09}, {"member": "cell 5, site 157", "r²SCAN": 0.13}, {"member": "cell 6, site 87", "r²SCAN": 0.07}, {"member": "cell 7, site 105", "note": "Its form leaves a lasting rearrangement of the film. Its form relaxes to another structure in HSE06.", "r²SCAN": 0.01}]}, {"quantity": "the change from the perfect film in the number of the cell's O other than a hydroxyl's with an initial-state shift of over +0.8 eV at charge +2", "methods_and_checks": ["Plane-wave PAW DFT in VASP 6.6.1, with the potentials In_d, Ga_d_GW, Zn, O and H, at 450 eV, in a periodic amorphous cell of about 72 metal atoms, made self-consistent at the one k-point (¼, ¼, ¼). Each run begins with a rough one in PBEsol, which in a charged cell gives a BRMIX warning, as it starts from neutral atoms. Every run is a single point at a structure that r²SCAN relaxed in our DFT code, in a cell that a learned potential had quenched. A defect's structure is a minimum from a search about one site. It needn't be the lowest there, nor its charge the stable one. The cell has one defect for about 100 O, and a uniform background cancels any charge. Its O are matched to the perfect film's by the least movement, which also names any vacant site, and a distance from the defect is from the nearest of that site and its H. r²SCAN and LAK are meta-GGAs, and HSE06 is a screened hybrid. A shift is a core electron's binding energy, as XPS sees it, less its element's mean in the perfect cell. An initial-state shift has no hole, and is that of the depth of r²SCAN's 1s level, for the metals too. A shift with the hole comes from the cost in total energy of taking an electron from one atom's O 1s, In 3d, Ga 2p or Zn 2p shell and out of the cell, while the valence electrons relax, without spin, and the atoms and the other core electrons are held. That cost less the 1s level's depth is set against its mean over eight O, or two atoms of that metal, drawn at random from the perfect cell, and the difference is added to the initial-state shift. A defect's cell is aligned with the perfect one on the levels of the half of the atoms that lie furthest from the defect. The atoms described are any hydroxyl's O, the nearest metal to any H on metal and, where electrons are trapped, the nearby metal or pair of metals whose spheres gain most s electrons in r²SCAN. Beside an H, those must also match the metals that hold the electrons in our DFT code. If that leaves no O or no metal, the most changed one is added, which is that within 4 Å whose 1s level the defect moves most, up or down. In, Ga and Zn count as bonded to O within 2.65, 2.35 and 2.5 Å, and to H within 2.45, 2.2 and 2.25, and H to O within 1.3. An initial-state shift can have the wrong sign beside a defect: in our first 450 or so defects, r²SCAN's hole added 0.4 to 1.0 eV at a hydroxyl, and took 0.3 to 1.0 eV from a metal with trapped electrons, 0.2 ± 0.1 from a hydride's metal and 0.1 ± 0.2 from an O beside a vacancy. Beside a charged defect that was alone, with no free carriers, the shifts would be roughly 0.2 eV higher for each positive charge and lower for each negative one, which can be 100% of them, and that isn't added. The few drawn atoms leave the zero of the shifts with a hole unsure by about 0.04 eV, or 8% of a shift of 0.5 eV. In five defects' cells, a cutoff of 600 eV or four k-points moved r²SCAN's shifts by at most 0.01 eV, or 2% of their mean size. Between gases, such shifts were within about 5% of those of PySCF with all electrons, though each metal had only two or three gases. No larger cell was tried, and no second code has repeated a film. Against hydroxyls' measured O 1s shifts in eight crystalline hydroxides and oxyhydroxides, r²SCAN's were 14% (0.16 eV) off on average, mostly too small, which passes our bar of 25%. LAK's and HSE06's were 12% off. In amorphous InGaZnO₄, ZnGa₂O₄ and ZnAl₂O₄, seven separations of O 1s from a metal's line, less the same in that metal's own oxide, were 92% (0.23 eV) off in r²SCAN, which misses that bar, though the sources themselves scatter by 0.1 to 0.3 eV. The shifts of metal–metal bonds in GaSe and InSe had the right sign and were 33% too small, but are too few for a test. No shift at a vacancy or a hydride was checked."], "members": [{"member": "cell 1, site 81", "r²SCAN": 3.0}, {"member": "cell 2, site 93", "r²SCAN": 0.0}, {"member": "cell 3, site 116", "r²SCAN": 1.0}, {"member": "cell 4, site 117", "note": "Its form relaxes to another structure in HSE06.", "r²SCAN": -1.0}, {"member": "cell 5, site 157", "r²SCAN": -1.0}, {"member": "cell 6, site 87", "r²SCAN": 2.0}, {"member": "cell 7, site 105", "note": "Its form leaves a lasting rearrangement of the film. Its form relaxes to another structure in HSE06.", "r²SCAN": -1.0}]}, {"quantity": "the In 3d shift of the nearest metal to an H on metal at charge 0, with the hole, in eV", "methods_and_checks": ["Plane-wave PAW DFT in VASP 6.6.1, with the potentials In_d, Ga_d_GW, Zn, O and H, at 450 eV, in a periodic amorphous cell of about 72 metal atoms, made self-consistent at the one k-point (¼, ¼, ¼). Each run begins with a rough one in PBEsol, which in a charged cell gives a BRMIX warning, as it starts from neutral atoms. Every run is a single point at a structure that r²SCAN relaxed in our DFT code, in a cell that a learned potential had quenched. A defect's structure is a minimum from a search about one site. It needn't be the lowest there, nor its charge the stable one. The cell has one defect for about 100 O, and a uniform background cancels any charge. Its O are matched to the perfect film's by the least movement, which also names any vacant site, and a distance from the defect is from the nearest of that site and its H. r²SCAN and LAK are meta-GGAs, and HSE06 is a screened hybrid. A shift is a core electron's binding energy, as XPS sees it, less its element's mean in the perfect cell. An initial-state shift has no hole, and is that of the depth of r²SCAN's 1s level, for the metals too. A shift with the hole comes from the cost in total energy of taking an electron from one atom's O 1s, In 3d, Ga 2p or Zn 2p shell and out of the cell, while the valence electrons relax, without spin, and the atoms and the other core electrons are held. That cost less the 1s level's depth is set against its mean over eight O, or two atoms of that metal, drawn at random from the perfect cell, and the difference is added to the initial-state shift. A defect's cell is aligned with the perfect one on the levels of the half of the atoms that lie furthest from the defect. The atoms described are any hydroxyl's O, the nearest metal to any H on metal and, where electrons are trapped, the nearby metal or pair of metals whose spheres gain most s electrons in r²SCAN. Beside an H, those must also match the metals that hold the electrons in our DFT code. If that leaves no O or no metal, the most changed one is added, which is that within 4 Å whose 1s level the defect moves most, up or down. In, Ga and Zn count as bonded to O within 2.65, 2.35 and 2.5 Å, and to H within 2.45, 2.2 and 2.25, and H to O within 1.3. An initial-state shift can have the wrong sign beside a defect: in our first 450 or so defects, r²SCAN's hole added 0.4 to 1.0 eV at a hydroxyl, and took 0.3 to 1.0 eV from a metal with trapped electrons, 0.2 ± 0.1 from a hydride's metal and 0.1 ± 0.2 from an O beside a vacancy. Beside a charged defect that was alone, with no free carriers, the shifts would be roughly 0.2 eV higher for each positive charge and lower for each negative one, which can be 100% of them, and that isn't added. The few drawn atoms leave the zero of the shifts with a hole unsure by about 0.04 eV, or 8% of a shift of 0.5 eV. In five defects' cells, a cutoff of 600 eV or four k-points moved r²SCAN's shifts by at most 0.01 eV, or 2% of their mean size. Between gases, such shifts were within about 5% of those of PySCF with all electrons, though each metal had only two or three gases. No larger cell was tried, and no second code has repeated a film. Against hydroxyls' measured O 1s shifts in eight crystalline hydroxides and oxyhydroxides, r²SCAN's were 14% (0.16 eV) off on average, mostly too small, which passes our bar of 25%. LAK's and HSE06's were 12% off. In amorphous InGaZnO₄, ZnGa₂O₄ and ZnAl₂O₄, seven separations of O 1s from a metal's line, less the same in that metal's own oxide, were 92% (0.23 eV) off in r²SCAN, which misses that bar, though the sources themselves scatter by 0.1 to 0.3 eV. The shifts of metal–metal bonds in GaSe and InSe had the right sign and were 33% too small, but are too few for a test. No shift at a vacancy or a hydride was checked."], "members": [{"member": "cell 1, site 81, In 22 (4 O and 1 H)", "note": "Its form leaves a lasting rearrangement of the film.", "r²SCAN": -0.06, "LAK": -0.06, "HSE06": -0.06}, {"member": "cell 3, site 116, In 21 (4 O and 1 H)", "r²SCAN": -0.13, "LAK": -0.15, "HSE06": -0.12}, {"member": "cell 4, site 117, In 0 (5 O and 1 H)", "r²SCAN": -0.08, "LAK": -0.07, "HSE06": -0.12}, {"member": "cell 4, site 117, In 18 (4 O and 2 H)", "r²SCAN": -0.35, "LAK": -0.39, "HSE06": -0.41}, {"member": "cell 5, site 157, In 12 (4 O and 2 H)", "r²SCAN": -0.09, "LAK": -0.09, "HSE06": -0.13}, {"member": "cell 6, site 87, In 0 (4 O and 2 H)", "r²SCAN": 0.14, "LAK": 0.15, "HSE06": 0.14}, {"member": "cell 7, site 105, In 3 (5 O and 1 H)", "note": "Its form leaves a lasting rearrangement of the film.", "r²SCAN": 0.0, "LAK": -0.03, "HSE06": -0.02}], "agreement": {"margin": 0.05, "all methods": {"on_each_member's_sign": {"agree": 6, "disagree": 0, "too_close_to_tell": 1}, "on_each_pair's_order": {"agree": 14, "disagree": 0, "too_close_to_tell": 7}}, "LAK against r²SCAN": {"on_each_member's_sign": {"agree": 6, "disagree": 0, "too_close_to_tell": 1}, "on_each_pair's_order": {"agree": 14, "disagree": 0, "too_close_to_tell": 7}, "mean_difference": -0.01, "mean_absolute_difference_as_percent_of_the_mean_size": 12.9, "mean_absolute_difference_in_changes_between_members_as_percent_of_their_mean_size": 14.2}, "HSE06 against r²SCAN": {"on_each_member's_sign": {"agree": 6, "disagree": 0, "too_close_to_tell": 1}, "on_each_pair's_order": {"agree": 15, "disagree": 0, "too_close_to_tell": 6}, "mean_difference": -0.0214, "mean_absolute_difference_as_percent_of_the_mean_size": 20.0, "mean_absolute_difference_in_changes_between_members_as_percent_of_their_mean_size": 18.8}}}, {"quantity": "the O 1s shift of the most changed O within 4 Å at charge 0, with the hole, in eV", "methods_and_checks": ["Plane-wave PAW DFT in VASP 6.6.1, with the potentials In_d, Ga_d_GW, Zn, O and H, at 450 eV, in a periodic amorphous cell of about 72 metal atoms, made self-consistent at the one k-point (¼, ¼, ¼). Each run begins with a rough one in PBEsol, which in a charged cell gives a BRMIX warning, as it starts from neutral atoms. Every run is a single point at a structure that r²SCAN relaxed in our DFT code, in a cell that a learned potential had quenched. A defect's structure is a minimum from a search about one site. It needn't be the lowest there, nor its charge the stable one. The cell has one defect for about 100 O, and a uniform background cancels any charge. Its O are matched to the perfect film's by the least movement, which also names any vacant site, and a distance from the defect is from the nearest of that site and its H. r²SCAN and LAK are meta-GGAs, and HSE06 is a screened hybrid. A shift is a core electron's binding energy, as XPS sees it, less its element's mean in the perfect cell. An initial-state shift has no hole, and is that of the depth of r²SCAN's 1s level, for the metals too. A shift with the hole comes from the cost in total energy of taking an electron from one atom's O 1s, In 3d, Ga 2p or Zn 2p shell and out of the cell, while the valence electrons relax, without spin, and the atoms and the other core electrons are held. That cost less the 1s level's depth is set against its mean over eight O, or two atoms of that metal, drawn at random from the perfect cell, and the difference is added to the initial-state shift. A defect's cell is aligned with the perfect one on the levels of the half of the atoms that lie furthest from the defect. The atoms described are any hydroxyl's O, the nearest metal to any H on metal and, where electrons are trapped, the nearby metal or pair of metals whose spheres gain most s electrons in r²SCAN. Beside an H, those must also match the metals that hold the electrons in our DFT code. If that leaves no O or no metal, the most changed one is added, which is that within 4 Å whose 1s level the defect moves most, up or down. In, Ga and Zn count as bonded to O within 2.65, 2.35 and 2.5 Å, and to H within 2.45, 2.2 and 2.25, and H to O within 1.3. An initial-state shift can have the wrong sign beside a defect: in our first 450 or so defects, r²SCAN's hole added 0.4 to 1.0 eV at a hydroxyl, and took 0.3 to 1.0 eV from a metal with trapped electrons, 0.2 ± 0.1 from a hydride's metal and 0.1 ± 0.2 from an O beside a vacancy. Beside a charged defect that was alone, with no free carriers, the shifts would be roughly 0.2 eV higher for each positive charge and lower for each negative one, which can be 100% of them, and that isn't added. The few drawn atoms leave the zero of the shifts with a hole unsure by about 0.04 eV, or 8% of a shift of 0.5 eV. In five defects' cells, a cutoff of 600 eV or four k-points moved r²SCAN's shifts by at most 0.01 eV, or 2% of their mean size. Between gases, such shifts were within about 5% of those of PySCF with all electrons, though each metal had only two or three gases. No larger cell was tried, and no second code has repeated a film. Against hydroxyls' measured O 1s shifts in eight crystalline hydroxides and oxyhydroxides, r²SCAN's were 14% (0.16 eV) off on average, mostly too small, which passes our bar of 25%. LAK's and HSE06's were 12% off. In amorphous InGaZnO₄, ZnGa₂O₄ and ZnAl₂O₄, seven separations of O 1s from a metal's line, less the same in that metal's own oxide, were 92% (0.23 eV) off in r²SCAN, which misses that bar, though the sources themselves scatter by 0.1 to 0.3 eV. The shifts of metal–metal bonds in GaSe and InSe had the right sign and were 33% too small, but are too few for a test. No shift at a vacancy or a hydride was checked."], "members": [{"member": "cell 1, site 81, O 113 (GaZn3)", "note": "Its form leaves a lasting rearrangement of the film.", "r²SCAN": 0.74, "LAK": 0.74, "HSE06": 0.75}, {"member": "cell 2, site 93, O 74 (In2GaZn)", "note": "Its form leaves a lasting rearrangement of the film.", "r²SCAN": 0.17, "LAK": 0.17, "HSE06": 0.19}, {"member": "cell 3, site 116, O 73 (InGaZn2)", "r²SCAN": -0.12, "LAK": -0.12, "HSE06": -0.13}, {"member": "cell 4, site 117, O 144 (In3)", "r²SCAN": -0.78, "LAK": -0.78, "HSE06": -0.79}, {"member": "cell 5, site 157, O 103 (In2GaZn)", "r²SCAN": 0.29, "LAK": 0.31, "HSE06": 0.3}, {"member": "cell 6, site 87, O 137 (In3Zn)", "r²SCAN": -0.42, "LAK": -0.41, "HSE06": -0.41}, {"member": "cell 7, site 105, O 143 (InGaZn2)", "note": "Its form leaves a lasting rearrangement of the film.", "r²SCAN": -0.37, "LAK": -0.39, "HSE06": -0.41}], "agreement": {"margin": 0.05, "all methods": {"on_each_member's_sign": {"agree": 7, "disagree": 0}, "on_each_pair's_order": {"agree": 20, "disagree": 0, "too_close_to_tell": 1}}, "LAK against r²SCAN": {"on_each_member's_sign": {"agree": 7, "disagree": 0}, "on_each_pair's_order": {"agree": 20, "disagree": 0, "too_close_to_tell": 1}, "mean_difference": 0.00143, "mean_absolute_difference_as_percent_of_the_mean_size": 1.7, "mean_absolute_difference_in_changes_between_members_as_percent_of_their_mean_size": 2.1}, "HSE06 against r²SCAN": {"on_each_member's_sign": {"agree": 7, "disagree": 0}, "on_each_pair's_order": {"agree": 20, "disagree": 0, "too_close_to_tell": 1}, "mean_difference": -0.00143, "mean_absolute_difference_as_percent_of_the_mean_size": 3.8, "mean_absolute_difference_in_changes_between_members_as_percent_of_their_mean_size": 3.7}}}, {"quantity": "the O 1s shift of a hydroxyl's O at charge +2, with the hole, in eV", "methods_and_checks": ["Plane-wave PAW DFT in VASP 6.6.1, with the potentials In_d, Ga_d_GW, Zn, O and H, at 450 eV, in a periodic amorphous cell of about 72 metal atoms, made self-consistent at the one k-point (¼, ¼, ¼). Each run begins with a rough one in PBEsol, which in a charged cell gives a BRMIX warning, as it starts from neutral atoms. Every run is a single point at a structure that r²SCAN relaxed in our DFT code, in a cell that a learned potential had quenched. A defect's structure is a minimum from a search about one site. It needn't be the lowest there, nor its charge the stable one. The cell has one defect for about 100 O, and a uniform background cancels any charge. Its O are matched to the perfect film's by the least movement, which also names any vacant site, and a distance from the defect is from the nearest of that site and its H. r²SCAN and LAK are meta-GGAs, and HSE06 is a screened hybrid. A shift is a core electron's binding energy, as XPS sees it, less its element's mean in the perfect cell. An initial-state shift has no hole, and is that of the depth of r²SCAN's 1s level, for the metals too. A shift with the hole comes from the cost in total energy of taking an electron from one atom's O 1s, In 3d, Ga 2p or Zn 2p shell and out of the cell, while the valence electrons relax, without spin, and the atoms and the other core electrons are held. That cost less the 1s level's depth is set against its mean over eight O, or two atoms of that metal, drawn at random from the perfect cell, and the difference is added to the initial-state shift. A defect's cell is aligned with the perfect one on the levels of the half of the atoms that lie furthest from the defect. The atoms described are any hydroxyl's O, the nearest metal to any H on metal and, where electrons are trapped, the nearby metal or pair of metals whose spheres gain most s electrons in r²SCAN. Beside an H, those must also match the metals that hold the electrons in our DFT code. If that leaves no O or no metal, the most changed one is added, which is that within 4 Å whose 1s level the defect moves most, up or down. In, Ga and Zn count as bonded to O within 2.65, 2.35 and 2.5 Å, and to H within 2.45, 2.2 and 2.25, and H to O within 1.3. An initial-state shift can have the wrong sign beside a defect: in our first 450 or so defects, r²SCAN's hole added 0.4 to 1.0 eV at a hydroxyl, and took 0.3 to 1.0 eV from a metal with trapped electrons, 0.2 ± 0.1 from a hydride's metal and 0.1 ± 0.2 from an O beside a vacancy. Beside a charged defect that was alone, with no free carriers, the shifts would be roughly 0.2 eV higher for each positive charge and lower for each negative one, which can be 100% of them, and that isn't added. The few drawn atoms leave the zero of the shifts with a hole unsure by about 0.04 eV, or 8% of a shift of 0.5 eV. In five defects' cells, a cutoff of 600 eV or four k-points moved r²SCAN's shifts by at most 0.01 eV, or 2% of their mean size. Between gases, such shifts were within about 5% of those of PySCF with all electrons, though each metal had only two or three gases. No larger cell was tried, and no second code has repeated a film. Against hydroxyls' measured O 1s shifts in eight crystalline hydroxides and oxyhydroxides, r²SCAN's were 14% (0.16 eV) off on average, mostly too small, which passes our bar of 25%. LAK's and HSE06's were 12% off. In amorphous InGaZnO₄, ZnGa₂O₄ and ZnAl₂O₄, seven separations of O 1s from a metal's line, less the same in that metal's own oxide, were 92% (0.23 eV) off in r²SCAN, which misses that bar, though the sources themselves scatter by 0.1 to 0.3 eV. The shifts of metal–metal bonds in GaSe and InSe had the right sign and were 33% too small, but are too few for a test. No shift at a vacancy or a hydride was checked."], "members": [{"member": "cell 1, site 81, O 126 (In2Zn)", "r²SCAN": 1.19, "LAK": 1.35, "HSE06": 1.22}, {"member": "cell 2, site 93, O 83 (InGaZn)", "r²SCAN": 1.74, "LAK": 1.87, "HSE06": 1.77}, {"member": "cell 3, site 116, O 144 (InZn2)", "r²SCAN": 1.43, "LAK": 1.56, "HSE06": 1.46}, {"member": "cell 4, site 117, O 155 (In2Zn)", "note": "Its form relaxes to another structure in HSE06.", "r²SCAN": 1.04, "LAK": 1.15, "HSE06": 1.05}, {"member": "cell 5, site 157, O 76 (InGa)", "r²SCAN": 1.67, "LAK": 1.82, "HSE06": 1.72}, {"member": "cell 6, site 87, O 79 (InZn)", "r²SCAN": 1.86, "LAK": 2.04, "HSE06": 1.93}, {"member": "cell 7, site 105, O 154 (InZn)", "note": "Its form leaves a lasting rearrangement of the film. Its form relaxes to another structure in HSE06.", "r²SCAN": 1.43, "LAK": 1.59, "HSE06": 1.44}], "agreement": {"margin": 0.05, "all methods": {"on_each_member's_sign": {"agree": 7, "disagree": 0}, "on_each_pair's_order": {"agree": 19, "disagree": 0, "too_close_to_tell": 2}}, "LAK against r²SCAN": {"on_each_member's_sign": {"agree": 7, "disagree": 0}, "on_each_pair's_order": {"agree": 19, "disagree": 0, "too_close_to_tell": 2}, "mean_difference": 0.146, "mean_absolute_difference_as_percent_of_the_mean_size": 9.8, "mean_absolute_difference_in_changes_between_members_as_percent_of_their_mean_size": 7.9}, "HSE06 against r²SCAN": {"on_each_member's_sign": {"agree": 7, "disagree": 0}, "on_each_pair's_order": {"agree": 19, "disagree": 0, "too_close_to_tell": 2}, "mean_difference": 0.0329, "mean_absolute_difference_as_percent_of_the_mean_size": 2.2, "mean_absolute_difference_in_changes_between_members_as_percent_of_their_mean_size": 6.8}}}, {"quantity": "the Zn 2p shift of the nearest metal to an H on metal at charge 0, with the hole, in eV", "methods_and_checks": ["Plane-wave PAW DFT in VASP 6.6.1, with the potentials In_d, Ga_d_GW, Zn, O and H, at 450 eV, in a periodic amorphous cell of about 72 metal atoms, made self-consistent at the one k-point (¼, ¼, ¼). Each run begins with a rough one in PBEsol, which in a charged cell gives a BRMIX warning, as it starts from neutral atoms. Every run is a single point at a structure that r²SCAN relaxed in our DFT code, in a cell that a learned potential had quenched. A defect's structure is a minimum from a search about one site. It needn't be the lowest there, nor its charge the stable one. The cell has one defect for about 100 O, and a uniform background cancels any charge. Its O are matched to the perfect film's by the least movement, which also names any vacant site, and a distance from the defect is from the nearest of that site and its H. r²SCAN and LAK are meta-GGAs, and HSE06 is a screened hybrid. A shift is a core electron's binding energy, as XPS sees it, less its element's mean in the perfect cell. An initial-state shift has no hole, and is that of the depth of r²SCAN's 1s level, for the metals too. A shift with the hole comes from the cost in total energy of taking an electron from one atom's O 1s, In 3d, Ga 2p or Zn 2p shell and out of the cell, while the valence electrons relax, without spin, and the atoms and the other core electrons are held. That cost less the 1s level's depth is set against its mean over eight O, or two atoms of that metal, drawn at random from the perfect cell, and the difference is added to the initial-state shift. A defect's cell is aligned with the perfect one on the levels of the half of the atoms that lie furthest from the defect. The atoms described are any hydroxyl's O, the nearest metal to any H on metal and, where electrons are trapped, the nearby metal or pair of metals whose spheres gain most s electrons in r²SCAN. Beside an H, those must also match the metals that hold the electrons in our DFT code. If that leaves no O or no metal, the most changed one is added, which is that within 4 Å whose 1s level the defect moves most, up or down. In, Ga and Zn count as bonded to O within 2.65, 2.35 and 2.5 Å, and to H within 2.45, 2.2 and 2.25, and H to O within 1.3. An initial-state shift can have the wrong sign beside a defect: in our first 450 or so defects, r²SCAN's hole added 0.4 to 1.0 eV at a hydroxyl, and took 0.3 to 1.0 eV from a metal with trapped electrons, 0.2 ± 0.1 from a hydride's metal and 0.1 ± 0.2 from an O beside a vacancy. Beside a charged defect that was alone, with no free carriers, the shifts would be roughly 0.2 eV higher for each positive charge and lower for each negative one, which can be 100% of them, and that isn't added. The few drawn atoms leave the zero of the shifts with a hole unsure by about 0.04 eV, or 8% of a shift of 0.5 eV. In five defects' cells, a cutoff of 600 eV or four k-points moved r²SCAN's shifts by at most 0.01 eV, or 2% of their mean size. Between gases, such shifts were within about 5% of those of PySCF with all electrons, though each metal had only two or three gases. No larger cell was tried, and no second code has repeated a film. Against hydroxyls' measured O 1s shifts in eight crystalline hydroxides and oxyhydroxides, r²SCAN's were 14% (0.16 eV) off on average, mostly too small, which passes our bar of 25%. LAK's and HSE06's were 12% off. In amorphous InGaZnO₄, ZnGa₂O₄ and ZnAl₂O₄, seven separations of O 1s from a metal's line, less the same in that metal's own oxide, were 92% (0.23 eV) off in r²SCAN, which misses that bar, though the sources themselves scatter by 0.1 to 0.3 eV. The shifts of metal–metal bonds in GaSe and InSe had the right sign and were 33% too small, but are too few for a test. No shift at a vacancy or a hydride was checked."], "members": [{"member": "cell 1, site 81, Zn 48 (3 O and 1 H)", "note": "Its form leaves a lasting rearrangement of the film.", "r²SCAN": 0.67, "LAK": 0.65, "HSE06": 0.67}, {"member": "cell 2, site 93, Zn 44 (3 O and 1 H)", "note": "Its form leaves a lasting rearrangement of the film.", "r²SCAN": 0.71, "LAK": 0.72, "HSE06": 0.7}, {"member": "cell 6, site 87, Zn 46 (3 O and 1 H)", "r²SCAN": 0.28, "LAK": 0.28, "HSE06": 0.27}, {"member": "cell 7, site 105, Zn 59 (3 O and 1 H)", "note": "Its form leaves a lasting rearrangement of the film.", "r²SCAN": -0.12, "LAK": -0.22, "HSE06": -0.12}], "agreement": {"margin": 0.05, "all methods": {"on_each_member's_sign": {"agree": 4, "disagree": 0}, "on_each_pair's_order": {"agree": 5, "disagree": 0, "too_close_to_tell": 1}}, "LAK against r²SCAN": {"on_each_member's_sign": {"agree": 4, "disagree": 0}, "on_each_pair's_order": {"agree": 5, "disagree": 0, "too_close_to_tell": 1}, "mean_difference": -0.0275, "mean_absolute_difference_as_percent_of_the_mean_size": 7.3, "mean_absolute_difference_in_changes_between_members_as_percent_of_their_mean_size": 12.2}, "HSE06 against r²SCAN": {"on_each_member's_sign": {"agree": 4, "disagree": 0}, "on_each_pair's_order": {"agree": 5, "disagree": 0, "too_close_to_tell": 1}, "mean_difference": -0.005, "mean_absolute_difference_as_percent_of_the_mean_size": 1.1, "mean_absolute_difference_in_changes_between_members_as_percent_of_their_mean_size": 1.4}}}, {"quantity": "the Zn 2p shift of the nearest metal to an H on metal at charge +2, with the hole, in eV", "methods_and_checks": ["Plane-wave PAW DFT in VASP 6.6.1, with the potentials In_d, Ga_d_GW, Zn, O and H, at 450 eV, in a periodic amorphous cell of about 72 metal atoms, made self-consistent at the one k-point (¼, ¼, ¼). Each run begins with a rough one in PBEsol, which in a charged cell gives a BRMIX warning, as it starts from neutral atoms. Every run is a single point at a structure that r²SCAN relaxed in our DFT code, in a cell that a learned potential had quenched. A defect's structure is a minimum from a search about one site. It needn't be the lowest there, nor its charge the stable one. The cell has one defect for about 100 O, and a uniform background cancels any charge. Its O are matched to the perfect film's by the least movement, which also names any vacant site, and a distance from the defect is from the nearest of that site and its H. r²SCAN and LAK are meta-GGAs, and HSE06 is a screened hybrid. A shift is a core electron's binding energy, as XPS sees it, less its element's mean in the perfect cell. An initial-state shift has no hole, and is that of the depth of r²SCAN's 1s level, for the metals too. A shift with the hole comes from the cost in total energy of taking an electron from one atom's O 1s, In 3d, Ga 2p or Zn 2p shell and out of the cell, while the valence electrons relax, without spin, and the atoms and the other core electrons are held. That cost less the 1s level's depth is set against its mean over eight O, or two atoms of that metal, drawn at random from the perfect cell, and the difference is added to the initial-state shift. A defect's cell is aligned with the perfect one on the levels of the half of the atoms that lie furthest from the defect. The atoms described are any hydroxyl's O, the nearest metal to any H on metal and, where electrons are trapped, the nearby metal or pair of metals whose spheres gain most s electrons in r²SCAN. Beside an H, those must also match the metals that hold the electrons in our DFT code. If that leaves no O or no metal, the most changed one is added, which is that within 4 Å whose 1s level the defect moves most, up or down. In, Ga and Zn count as bonded to O within 2.65, 2.35 and 2.5 Å, and to H within 2.45, 2.2 and 2.25, and H to O within 1.3. An initial-state shift can have the wrong sign beside a defect: in our first 450 or so defects, r²SCAN's hole added 0.4 to 1.0 eV at a hydroxyl, and took 0.3 to 1.0 eV from a metal with trapped electrons, 0.2 ± 0.1 from a hydride's metal and 0.1 ± 0.2 from an O beside a vacancy. Beside a charged defect that was alone, with no free carriers, the shifts would be roughly 0.2 eV higher for each positive charge and lower for each negative one, which can be 100% of them, and that isn't added. The few drawn atoms leave the zero of the shifts with a hole unsure by about 0.04 eV, or 8% of a shift of 0.5 eV. In five defects' cells, a cutoff of 600 eV or four k-points moved r²SCAN's shifts by at most 0.01 eV, or 2% of their mean size. Between gases, such shifts were within about 5% of those of PySCF with all electrons, though each metal had only two or three gases. No larger cell was tried, and no second code has repeated a film. Against hydroxyls' measured O 1s shifts in eight crystalline hydroxides and oxyhydroxides, r²SCAN's were 14% (0.16 eV) off on average, mostly too small, which passes our bar of 25%. LAK's and HSE06's were 12% off. In amorphous InGaZnO₄, ZnGa₂O₄ and ZnAl₂O₄, seven separations of O 1s from a metal's line, less the same in that metal's own oxide, were 92% (0.23 eV) off in r²SCAN, which misses that bar, though the sources themselves scatter by 0.1 to 0.3 eV. The shifts of metal–metal bonds in GaSe and InSe had the right sign and were 33% too small, but are too few for a test. No shift at a vacancy or a hydride was checked."], "members": [{"member": "cell 1, site 81, Zn 48 (3 O and 1 H)", "r²SCAN": 0.5, "LAK": 0.5, "HSE06": 0.49}, {"member": "cell 2, site 93, Zn 44 (3 O and 1 H)", "r²SCAN": 0.48, "LAK": 0.46, "HSE06": 0.47}, {"member": "cell 6, site 87, Zn 46 (3 O and 1 H)", "r²SCAN": 0.7, "LAK": 0.71, "HSE06": 0.73}], "agreement": {"margin": 0.05, "all methods": {"on_each_member's_sign": {"agree": 3, "disagree": 0}, "on_each_pair's_order": {"agree": 2, "disagree": 0, "too_close_to_tell": 1}}, "LAK against r²SCAN": {"on_each_member's_sign": {"agree": 3, "disagree": 0}, "on_each_pair's_order": {"agree": 2, "disagree": 0, "too_close_to_tell": 1}, "mean_difference": -0.00333, "mean_absolute_difference_as_percent_of_the_mean_size": 1.8, "mean_absolute_difference_in_changes_between_members_as_percent_of_their_mean_size": 13.6}, "HSE06 against r²SCAN": {"on_each_member's_sign": {"agree": 3, "disagree": 0}, "on_each_pair's_order": {"agree": 2, "disagree": 0, "too_close_to_tell": 1}, "mean_difference": 0.00333, "mean_absolute_difference_as_percent_of_the_mean_size": 3.0, "mean_absolute_difference_in_changes_between_members_as_percent_of_their_mean_size": 18.2}}}, {"quantity": "the Ga 2p shift of the nearest metal to an H on metal at charge 0, with the hole, in eV", "methods_and_checks": ["Plane-wave PAW DFT in VASP 6.6.1, with the potentials In_d, Ga_d_GW, Zn, O and H, at 450 eV, in a periodic amorphous cell of about 72 metal atoms, made self-consistent at the one k-point (¼, ¼, ¼). Each run begins with a rough one in PBEsol, which in a charged cell gives a BRMIX warning, as it starts from neutral atoms. Every run is a single point at a structure that r²SCAN relaxed in our DFT code, in a cell that a learned potential had quenched. A defect's structure is a minimum from a search about one site. It needn't be the lowest there, nor its charge the stable one. The cell has one defect for about 100 O, and a uniform background cancels any charge. Its O are matched to the perfect film's by the least movement, which also names any vacant site, and a distance from the defect is from the nearest of that site and its H. r²SCAN and LAK are meta-GGAs, and HSE06 is a screened hybrid. A shift is a core electron's binding energy, as XPS sees it, less its element's mean in the perfect cell. An initial-state shift has no hole, and is that of the depth of r²SCAN's 1s level, for the metals too. A shift with the hole comes from the cost in total energy of taking an electron from one atom's O 1s, In 3d, Ga 2p or Zn 2p shell and out of the cell, while the valence electrons relax, without spin, and the atoms and the other core electrons are held. That cost less the 1s level's depth is set against its mean over eight O, or two atoms of that metal, drawn at random from the perfect cell, and the difference is added to the initial-state shift. A defect's cell is aligned with the perfect one on the levels of the half of the atoms that lie furthest from the defect. The atoms described are any hydroxyl's O, the nearest metal to any H on metal and, where electrons are trapped, the nearby metal or pair of metals whose spheres gain most s electrons in r²SCAN. Beside an H, those must also match the metals that hold the electrons in our DFT code. If that leaves no O or no metal, the most changed one is added, which is that within 4 Å whose 1s level the defect moves most, up or down. In, Ga and Zn count as bonded to O within 2.65, 2.35 and 2.5 Å, and to H within 2.45, 2.2 and 2.25, and H to O within 1.3. An initial-state shift can have the wrong sign beside a defect: in our first 450 or so defects, r²SCAN's hole added 0.4 to 1.0 eV at a hydroxyl, and took 0.3 to 1.0 eV from a metal with trapped electrons, 0.2 ± 0.1 from a hydride's metal and 0.1 ± 0.2 from an O beside a vacancy. Beside a charged defect that was alone, with no free carriers, the shifts would be roughly 0.2 eV higher for each positive charge and lower for each negative one, which can be 100% of them, and that isn't added. The few drawn atoms leave the zero of the shifts with a hole unsure by about 0.04 eV, or 8% of a shift of 0.5 eV. In five defects' cells, a cutoff of 600 eV or four k-points moved r²SCAN's shifts by at most 0.01 eV, or 2% of their mean size. Between gases, such shifts were within about 5% of those of PySCF with all electrons, though each metal had only two or three gases. No larger cell was tried, and no second code has repeated a film. Against hydroxyls' measured O 1s shifts in eight crystalline hydroxides and oxyhydroxides, r²SCAN's were 14% (0.16 eV) off on average, mostly too small, which passes our bar of 25%. LAK's and HSE06's were 12% off. In amorphous InGaZnO₄, ZnGa₂O₄ and ZnAl₂O₄, seven separations of O 1s from a metal's line, less the same in that metal's own oxide, were 92% (0.23 eV) off in r²SCAN, which misses that bar, though the sources themselves scatter by 0.1 to 0.3 eV. The shifts of metal–metal bonds in GaSe and InSe had the right sign and were 33% too small, but are too few for a test. No shift at a vacancy or a hydride was checked."], "members": [{"member": "cell 2, site 93, Ga 28 (4 O and 1 H)", "note": "Its form leaves a lasting rearrangement of the film.", "r²SCAN": 0.16, "LAK": 0.17, "HSE06": 0.18}, {"member": "cell 3, site 116, Ga 41 (3 O and 1 H)", "r²SCAN": 0.2, "LAK": 0.23, "HSE06": 0.19}, {"member": "cell 5, site 157, Ga 32 (3 O and 1 H)", "r²SCAN": 0.42, "LAK": 0.43, "HSE06": 0.44}], "agreement": {"margin": 0.05, "all methods": {"on_each_member's_sign": {"agree": 3, "disagree": 0}, "on_each_pair's_order": {"agree": 2, "disagree": 0, "too_close_to_tell": 1}}, "LAK against r²SCAN": {"on_each_member's_sign": {"agree": 3, "disagree": 0}, "on_each_pair's_order": {"agree": 2, "disagree": 0, "too_close_to_tell": 1}, "mean_difference": 0.0167, "mean_absolute_difference_as_percent_of_the_mean_size": 6.4, "mean_absolute_difference_in_changes_between_members_as_percent_of_their_mean_size": 7.7}, "HSE06 against r²SCAN": {"on_each_member's_sign": {"agree": 3, "disagree": 0}, "on_each_pair's_order": {"agree": 2, "disagree": 0, "too_close_to_tell": 1}, "mean_difference": 0.01, "mean_absolute_difference_as_percent_of_the_mean_size": 6.4, "mean_absolute_difference_in_changes_between_members_as_percent_of_their_mean_size": 11.5}}}, {"quantity": "the Ga 2p shift of the nearest metal to an H on metal at charge +2, with the hole, in eV", "methods_and_checks": ["Plane-wave PAW DFT in VASP 6.6.1, with the potentials In_d, Ga_d_GW, Zn, O and H, at 450 eV, in a periodic amorphous cell of about 72 metal atoms, made self-consistent at the one k-point (¼, ¼, ¼). Each run begins with a rough one in PBEsol, which in a charged cell gives a BRMIX warning, as it starts from neutral atoms. Every run is a single point at a structure that r²SCAN relaxed in our DFT code, in a cell that a learned potential had quenched. A defect's structure is a minimum from a search about one site. It needn't be the lowest there, nor its charge the stable one. The cell has one defect for about 100 O, and a uniform background cancels any charge. Its O are matched to the perfect film's by the least movement, which also names any vacant site, and a distance from the defect is from the nearest of that site and its H. r²SCAN and LAK are meta-GGAs, and HSE06 is a screened hybrid. A shift is a core electron's binding energy, as XPS sees it, less its element's mean in the perfect cell. An initial-state shift has no hole, and is that of the depth of r²SCAN's 1s level, for the metals too. A shift with the hole comes from the cost in total energy of taking an electron from one atom's O 1s, In 3d, Ga 2p or Zn 2p shell and out of the cell, while the valence electrons relax, without spin, and the atoms and the other core electrons are held. That cost less the 1s level's depth is set against its mean over eight O, or two atoms of that metal, drawn at random from the perfect cell, and the difference is added to the initial-state shift. A defect's cell is aligned with the perfect one on the levels of the half of the atoms that lie furthest from the defect. The atoms described are any hydroxyl's O, the nearest metal to any H on metal and, where electrons are trapped, the nearby metal or pair of metals whose spheres gain most s electrons in r²SCAN. Beside an H, those must also match the metals that hold the electrons in our DFT code. If that leaves no O or no metal, the most changed one is added, which is that within 4 Å whose 1s level the defect moves most, up or down. In, Ga and Zn count as bonded to O within 2.65, 2.35 and 2.5 Å, and to H within 2.45, 2.2 and 2.25, and H to O within 1.3. An initial-state shift can have the wrong sign beside a defect: in our first 450 or so defects, r²SCAN's hole added 0.4 to 1.0 eV at a hydroxyl, and took 0.3 to 1.0 eV from a metal with trapped electrons, 0.2 ± 0.1 from a hydride's metal and 0.1 ± 0.2 from an O beside a vacancy. Beside a charged defect that was alone, with no free carriers, the shifts would be roughly 0.2 eV higher for each positive charge and lower for each negative one, which can be 100% of them, and that isn't added. The few drawn atoms leave the zero of the shifts with a hole unsure by about 0.04 eV, or 8% of a shift of 0.5 eV. In five defects' cells, a cutoff of 600 eV or four k-points moved r²SCAN's shifts by at most 0.01 eV, or 2% of their mean size. Between gases, such shifts were within about 5% of those of PySCF with all electrons, though each metal had only two or three gases. No larger cell was tried, and no second code has repeated a film. Against hydroxyls' measured O 1s shifts in eight crystalline hydroxides and oxyhydroxides, r²SCAN's were 14% (0.16 eV) off on average, mostly too small, which passes our bar of 25%. LAK's and HSE06's were 12% off. In amorphous InGaZnO₄, ZnGa₂O₄ and ZnAl₂O₄, seven separations of O 1s from a metal's line, less the same in that metal's own oxide, were 92% (0.23 eV) off in r²SCAN, which misses that bar, though the sources themselves scatter by 0.1 to 0.3 eV. The shifts of metal–metal bonds in GaSe and InSe had the right sign and were 33% too small, but are too few for a test. No shift at a vacancy or a hydride was checked."], "members": [{"member": "cell 3, site 116, Ga 41 (3 O and 1 H)", "r²SCAN": 0.33, "LAK": 0.37, "HSE06": 0.33}, {"member": "cell 5, site 157, Ga 32 (3 O and 1 H)", "r²SCAN": 0.54, "LAK": 0.55, "HSE06": 0.55}], "agreement": {"margin": 0.05, "all methods": {"on_each_member's_sign": {"agree": 2, "disagree": 0}, "on_each_pair's_order": {"agree": 1, "disagree": 0}}, "LAK against r²SCAN": {"on_each_member's_sign": {"agree": 2, "disagree": 0}, "on_each_pair's_order": {"agree": 1, "disagree": 0}, "mean_difference": 0.025, "mean_absolute_difference_as_percent_of_the_mean_size": 5.7, "mean_absolute_difference_in_changes_between_members_as_percent_of_their_mean_size": 14.3}, "HSE06 against r²SCAN": {"on_each_member's_sign": {"agree": 2, "disagree": 0}, "on_each_pair's_order": {"agree": 1, "disagree": 0}, "mean_difference": 0.005, "mean_absolute_difference_as_percent_of_the_mean_size": 1.1, "mean_absolute_difference_in_changes_between_members_as_percent_of_their_mean_size": 4.8}}}, {"quantity": "the In 3d shift of the nearest metal to an H on metal at charge +2, with the hole, in eV", "methods_and_checks": ["Plane-wave PAW DFT in VASP 6.6.1, with the potentials In_d, Ga_d_GW, Zn, O and H, at 450 eV, in a periodic amorphous cell of about 72 metal atoms, made self-consistent at the one k-point (¼, ¼, ¼). Each run begins with a rough one in PBEsol, which in a charged cell gives a BRMIX warning, as it starts from neutral atoms. Every run is a single point at a structure that r²SCAN relaxed in our DFT code, in a cell that a learned potential had quenched. A defect's structure is a minimum from a search about one site. It needn't be the lowest there, nor its charge the stable one. The cell has one defect for about 100 O, and a uniform background cancels any charge. Its O are matched to the perfect film's by the least movement, which also names any vacant site, and a distance from the defect is from the nearest of that site and its H. r²SCAN and LAK are meta-GGAs, and HSE06 is a screened hybrid. A shift is a core electron's binding energy, as XPS sees it, less its element's mean in the perfect cell. An initial-state shift has no hole, and is that of the depth of r²SCAN's 1s level, for the metals too. A shift with the hole comes from the cost in total energy of taking an electron from one atom's O 1s, In 3d, Ga 2p or Zn 2p shell and out of the cell, while the valence electrons relax, without spin, and the atoms and the other core electrons are held. That cost less the 1s level's depth is set against its mean over eight O, or two atoms of that metal, drawn at random from the perfect cell, and the difference is added to the initial-state shift. A defect's cell is aligned with the perfect one on the levels of the half of the atoms that lie furthest from the defect. The atoms described are any hydroxyl's O, the nearest metal to any H on metal and, where electrons are trapped, the nearby metal or pair of metals whose spheres gain most s electrons in r²SCAN. Beside an H, those must also match the metals that hold the electrons in our DFT code. If that leaves no O or no metal, the most changed one is added, which is that within 4 Å whose 1s level the defect moves most, up or down. In, Ga and Zn count as bonded to O within 2.65, 2.35 and 2.5 Å, and to H within 2.45, 2.2 and 2.25, and H to O within 1.3. An initial-state shift can have the wrong sign beside a defect: in our first 450 or so defects, r²SCAN's hole added 0.4 to 1.0 eV at a hydroxyl, and took 0.3 to 1.0 eV from a metal with trapped electrons, 0.2 ± 0.1 from a hydride's metal and 0.1 ± 0.2 from an O beside a vacancy. Beside a charged defect that was alone, with no free carriers, the shifts would be roughly 0.2 eV higher for each positive charge and lower for each negative one, which can be 100% of them, and that isn't added. The few drawn atoms leave the zero of the shifts with a hole unsure by about 0.04 eV, or 8% of a shift of 0.5 eV. In five defects' cells, a cutoff of 600 eV or four k-points moved r²SCAN's shifts by at most 0.01 eV, or 2% of their mean size. Between gases, such shifts were within about 5% of those of PySCF with all electrons, though each metal had only two or three gases. No larger cell was tried, and no second code has repeated a film. Against hydroxyls' measured O 1s shifts in eight crystalline hydroxides and oxyhydroxides, r²SCAN's were 14% (0.16 eV) off on average, mostly too small, which passes our bar of 25%. LAK's and HSE06's were 12% off. In amorphous InGaZnO₄, ZnGa₂O₄ and ZnAl₂O₄, seven separations of O 1s from a metal's line, less the same in that metal's own oxide, were 92% (0.23 eV) off in r²SCAN, which misses that bar, though the sources themselves scatter by 0.1 to 0.3 eV. The shifts of metal–metal bonds in GaSe and InSe had the right sign and were 33% too small, but are too few for a test. No shift at a vacancy or a hydride was checked."], "members": [{"member": "cell 4, site 117, In 18 (5 O and 1 H)", "note": "Its form relaxes to another structure in HSE06.", "r²SCAN": 0.21, "LAK": 0.22, "HSE06": 0.17}, {"member": "cell 7, site 105, In 3 (5 O and 1 H)", "note": "Its form leaves a lasting rearrangement of the film. Its form relaxes to another structure in HSE06.", "r²SCAN": 0.43, "LAK": 0.42, "HSE06": 0.42}], "agreement": {"margin": 0.05, "all methods": {"on_each_member's_sign": {"agree": 2, "disagree": 0}, "on_each_pair's_order": {"agree": 1, "disagree": 0}}, "LAK against r²SCAN": {"on_each_member's_sign": {"agree": 2, "disagree": 0}, "on_each_pair's_order": {"agree": 1, "disagree": 0}, "mean_difference": 0.0, "mean_absolute_difference_as_percent_of_the_mean_size": 3.1, "mean_absolute_difference_in_changes_between_members_as_percent_of_their_mean_size": 9.1}, "HSE06 against r²SCAN": {"on_each_member's_sign": {"agree": 2, "disagree": 0}, "on_each_pair's_order": {"agree": 1, "disagree": 0}, "mean_difference": -0.025, "mean_absolute_difference_as_percent_of_the_mean_size": 7.8, "mean_absolute_difference_in_changes_between_members_as_percent_of_their_mean_size": 13.6}}}]}